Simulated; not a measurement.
{"formula": "Rb4HCl2F", "space_group": "P2/m", "property": "refractive index and optical absorption", "method": {"name": "r²SCAN+rVV10 by independent particles, moved to HSE06's gap, without excitons, local fields, phonons or spin–orbit coupling", "program": "dft", "known_error": "In our tests on 54 crystals with direct gaps over 1.2 eV, it missed the refractive index measured below the gap by 3% on average, while Abbe numbers were about a quarter too high, and absorption near the edge was often only half the measured."}, "notes": ["The onsets rest on HSE06's gap, which is too narrow in such halides, and leave out excitons, which lower a real edge and so take back part of that error. In our tests on five, that gap lay from 1.5 eV under the measured edge of absorption to 0.3 above it.", "Coordinates of k are in the reciprocal axes of the conventional cell.", "The remaining notes are on the crystal's structure and ground state.", "The gap in r²SCAN+rVV10 is typically 20 to 30% too narrow, by our tests."], "structure": {"cell": {"a": 7.492, "b": 4.329, "c": 7.576, "beta": 109.23}, "sites": [["Rb", "2m", 0.2683, 0, 0.7856], ["Rb", "2n", 0.2468, 0.5, 0.2173], ["H", "1a", 0, 0, 0], ["Cl", "1f", 0, 0.5, 0.5], ["Cl", "1g", 0.5, 0, 0.5], ["F", "1e", 0.5, 0.5, 0]], "relaxed_in": "r²SCAN+rVV10", "starting_structure": "a calculated one from the Alexandria database"}, "values": {"refractive_index_at_long_wavelengths": 1.55, "electronic_permittivity": 2.41, "refractive_index_at_589_nm": 1.57, "birefringence_at_long_wavelengths": 0.008, "birefringence_at_589_nm": 0.009, "abbe_number": 39, "onset_of_direct_absorption_at_1_per_μm_eV": 5.26, "onset_above_band_gap_eV": 0.22, "onset_of_direct_absorption_at_10_per_μm_eV": 5.45, "direct_absorption_at_589_nm_per_μm": 0, "efficiency_of_an_ideal_solar_cell_0.5_μm_thick_by_direct_absorption_percent": 0.0}, "ground_state": {"method": "r²SCAN+rVV10", "program": "dft", "energy_above_hull_meV_per_atom": 27, "magnetic_order": "none"}, "notes_on_the_results": {"notes": ["Every transition is moved up by 0.76 eV, which makes the least direct gap 5.25 eV, as in HSE06. The band gap in HSE06 is 5.04 eV, and without phonons nothing is absorbed between the two.", "The transition across r²SCAN+rVV10's least direct gap, at the zone-boundary point k = (0, 0, 0.5), is allowed: its Kane energy 2|p|²/m is 1.68 eV, as a mean over polarisations.", "Some polarisation reaches 1 per μm at 5.25 eV, and at 5.43 eV all of them do, a spread of 0.19 eV. The first polarisation lies at 35° from c and the last along b, 90° apart.", "Up to 12 eV, the mean ε₂, smoothed by 0.1 eV, has peaks of 1.5 at 5.8 eV, 0.98 at 6.4 eV and 2.1 at 8.6 eV."]}, "run_times": {"this_property": ["HSE06 single point with band energies (8 atoms, 45 k-points, bands at 10 k-points): 11 s on 16 vCPUs (Intel Xeon).", "r²SCAN+rVV10 single point with independent-particle optics (8 atoms, 80 k-points, 71 bands, k·p interpolation between the k-points): 22 s on 4 vCPUs (Intel Xeon).", "r²SCAN+rVV10 single point with independent-particle optics (8 atoms, 80 k-points, 1 k-point for the optics, 21 empty bands): 21 s on 4 vCPUs (Intel Xeon).", "Together these used 5.8 vCPU-minutes."]}}